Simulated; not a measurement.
{"formula": "Rb2FeSe3", "space_group": "Cmcm", "property": "magnetic ground state among collinear orders", "method": {"name": "r²SCAN+rVV10", "program": "dft", "known_error": "On metals of V to Ni other than oxides and halides in our tests, it told rightly whether a magnet has a net moment or is an antiferromagnet in 82 of 96, made strong magnets' net moments 14% too large on average, and gave moments to 13 of 22 that have no magnetic order. Its competing phases and elements may have used any of our builds. Put on one zero, their energies agreed within 0.13 meV per atom in nine of ten, but about one magnetic run in fifty ended in another state."}, "notes": ["The moments are spins alone, and a site's is that within a sphere whose radius is about 0.4 of its atom's shortest bond.", "A label such as Se1 counts that element's sites, in the structure's order.", "Plain r²SCAN's moments in the antiferromagnetic metals that we tested were about right where the measured ones are large, but 1 to 2 μB too high where those are about 2 μB or less. Plain r²SCAN also gives moments, small or large, to many metals that have no magnetic order.", "Without a U, r²SCAN+rVV10 can turn an insulating sulfide or selenide with moments into a metal, as r²SCAN did GaV₄S₈ in our tests, though most such metals had no gap in HSE06 either."], "caution": "Some of these results are doubtful; see the notes after them.", "values": {"magnetic_order": "antiferromagnetic", "kind_of_order_is_decided_in_this_method": true, "net_moment_μB_per_formula_unit": 0.0, "site_moments_μB": {"Fe": [3.41, -3.41], "Se1": [0.16, -0.16]}, "list_of_orders": [{"order": "the ground state's order (spins opposed in all of the Fe–Fe pairs at 3.51 Å and all at 7.65 Å)", "energy_meV_per_magnetic_atom": -44}, {"order": "spins opposed in all of the Fe–Fe pairs at 3.51 Å and none at 7.65 Å", "energy_meV_per_magnetic_atom": -43}, {"order": "spins opposed in all of the Fe–Fe pairs at 3.51 Å and half at 7.65 Å", "energy_meV_per_magnetic_atom": -28}, {"order": "spins opposed in none of the Fe–Fe pairs at 3.51 Å and half at 7.65 Å", "energy_meV_per_magnetic_atom": -12.4}, {"order": "parallel spins", "energy_meV_per_magnetic_atom": 0}]}, "structure": {"cell": {"a": 12.608, "b": 9.379, "c": 6.073}, "sites": [["Rb", "8g", 0.1467, 0.1654, 0.25], ["Fe", "4c", 0, 0.5957, 0.25], ["Se", "4c", 0, 0.8437, 0.25], ["Se", "8e", 0.3619, 0, 0]], "relaxed_in": "r²SCAN+rVV10", "starting_structure": "a calculated one from the Alexandria database"}, "ground_state": {"method": "r²SCAN+rVV10", "program": "dft", "energy_above_hull_meV_per_atom": 72}, "notes_on_the_results": {"notes": ["By their coarse meshes of k-points, the list's energies can be several meV off.", "Spins are opposed in all of the Fe–Fe pairs at 3.53 Å. The spins form alternating (001) layers, 3.0 Å apart.", "This is the lowest state found from eight collinear starts. The list's distances and energies, per Fe, are from rougher runs with fewer k-points, on the structure relaxed from parallel spins. With the two compared states relaxed and with the full k-points, this state lies 75 meV per Fe below parallel spins. The list leaves out further states, from −9.3 up."]}}